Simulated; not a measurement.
{"formula": "Rh6PtGa", "space_group": "C2/m", "property": "optical response and colour of a metal", "method": {"name": "r²SCAN", "program": "dft", "known_error": "In our tests on 21 metals, its reflectance near 633 nm missed the measured one by 4 percentage points in the median, but by 19 to 28 in copper, TiN and AuAl₂, and in an earlier test by 38 in VN."}, "notes": ["The spectrum is that of independent particles, without local fields or spin–orbit coupling. The free electrons' damping isn't calculated, but taken as 0.1 eV. The transitions between bands are smeared by 0.1 eV, and their lifetimes, which would smooth peaks and dips, are left out.", "A reflectance is a flat surface's at normal incidence, and the colour is that of its mirror reflection in daylight. They and ε are means over polarisations. The film is free-standing and has that mean ε, and the sunlight is AM1.5G. The sphere is far smaller than the wavelength, and a value for a range is a mean over photon energy.", "The lowest plasmon is taken as the first energy at which ε₁ rises through zero with an ε₂ under 2, or under 5 if that zero is sharp."], "values": {"unscreened_plasma_energy_of_free_electrons_eV": 3.63, "least_unscreened_plasma_energy_over_polarisations_eV": 3.24, "polarisation_of_plasmon_and_onset": "in the direction in which the crystal conducts best", "lowest_plasmon_eV": null, "interband_onset_eV": null, "reflectance_percent": {"450 nm": 72, "550 nm": 76, "633 nm": 79, "650 nm": 79}, "permittivity_at_633_nm": {"ε1": -29, "ε2": 32}, "interband_ε2": {"0.5 eV": 195, "0.75 eV": 140, "1 eV": 104, "1.25 eV": 79, "1.5 eV": 57, "2 eV": 30, "3 eV": 15, "5 eV": 5.3}, "plasmonic_quality_−ε1/ε2_at_633_nm": 0.92, "colour_CIELAB": {"L*": 90, "a*": 1, "b*": 3, "C*": 3}, "sunlight_absorbed_by_an_opaque_piece_percent": 22, "daylight_through_a_10_nm_film_percent": 13, "width_of_hyperbolic_range_eV": 0.0, "absorption_of_a_small_sphere_in_water_um2_per_um3": {"400 to 700 nm": 8.7, "700 to 1350 nm": 1.7}, "mean_interband_ε2_from_800_to_2500_nm": 109}, "structure": {"cell": {"a": 8.518, "b": 3.836, "c": 7.653, "beta": 116.92}, "sites": [["Rh", "4i", 0.2461, 0, 0.8685], ["Rh", "4i", 0.2512, 0, 0.3784], ["Rh", "4i", 0.4998, 0, 0.2521], ["Pt", "2a", 0, 0, 0], ["Ga", "2c", 0, 0, 0.5]], "relaxed_in": "r²SCAN", "starting_structure": "a calculated one from the Alexandria database"}, "ground_state": {"method": "r²SCAN", "program": "dft", "energy_above_hull_meV_per_atom": 25, "magnetic_order": "none"}, "notes_on_the_results": {"notes": ["The free electrons' plasma energy is 3.63 eV (3.8 along b, 3.8 at 26° from c and 3.2 at 53° from a). The plasmon is given for light polarised in the direction in which the crystal conducts best. That polarisation's ε₁ first rises through zero at 8.39 eV, but with an ε₂ of 3.0 that is too damped to count as a plasmon. With such a loss a zero counts only if its width is under a fifth of its energy, and this one's width is 6.02 eV. That polarisation has no plasmon up to 24 eV.", "For light polarised in the direction in which the crystal conducts best, the ε₂ of the transitions between bands is already over 1 at 0.3 eV, the lowest energy that is looked at, so no onset is given.", "At 633 nm, depending on the polarisation, the reflectance runs from 77 to 80%, a contrast of 3 points.", "The absorption of a small sphere of it in water has no strong, clear peak between 0.5 and 5 eV, but rises to 97 μm² per μm³ by 5 eV. The sphere's plasmon needs ε₁ near −3.5 and a small ε₂."]}, "run_times": {"this_property": ["r²SCAN single point with independent-particle optics (8 atoms, 540 k-points, 138 bands, k·p interpolation between the k-points): 3.2 min on 4 vCPUs (AMD EPYC)."]}}